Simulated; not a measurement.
{"material": "amorphous SiO₂/largely crystalline HfO₂ with an oxide layer of 50% Ga and 50% Tc", "family": "dipole layers between amorphous silica and largely crystalline hafnia", "design": {"dopant": "Ga", "codopant": "Tc", "share": 50}, "added_cations_1e14_per_cm2": {"Ga": 3.63, "Tc": 3.63}, "method": "Learned potentials made this structure. NEP89 quenched the two films, and PET-MAD relaxed them, and then, with every mass set to 25 u, melted the middle of the stack at 5000 K, held it at 3200 K for 4.5 ps, cooled it to 1400 K in 9 ps and then to 100 K, and relaxed it. r²SCAN at 500 eV (PAW, Γ point, dipole correction) then relaxed it for up to 12 steps, towards 0.12 eV/Å. Atoms tagged 0 stayed where the potentials put them, and those tagged 2 moved as one body. The undoped stacks' and crystalline oxides' values were calculated beforehand in the DFT code, with the same PAW files. A threshold shift is the vacuum step of a blank, which is the same stack with a layer of HfO₂, less this stack's. In trials with Tc alone, no chain of bonds joined the silica to the hafnia in 8 of 11 cells. The shift of such a cell is that of two separate faces with the oxide between them, and not of a bonded gate stack.", "check_against_measurements": "This method missed its check: for six elements, differences between mean shifts were 0.32 V off, where 0.25 was allowed and predicting no change gives 0.44. That supports a large change's direction, and not its size. The other quantities are unchecked. No measured shift was compared for Ga. No measured shift was compared for Tc.", "limits": "There is no silicon channel, gate metal or fixed charge, and the layer was put at the interface by hand. The potentials have no explicit long-range electrostatics. PET-MAD's energies favour large dipoles more than r²SCAN's do, so it probably exaggerates differences between layers. The slab's free faces can set its gap. The melt's height is fixed by an assumed volume for each oxide, which the added thickness mostly repeats.", "note": "This is one small glass. Its step scatters from glass to glass by 0.6 to 1.2 V, depending on the layer, so only the mean of many is a prediction. A state's shares are as the DFT code divides it among the atoms, and another division would give other shares.", "zero_of_the_shifts": "The blank only adds HfO₂ to HfO₂, which should shift nothing, yet its vacuum step lies 0.26 ± 0.05 V from that of the stack with no layer, for an unknown cause. So the zero of these shifts is unsure by about that much, and those from the blank were mostly more negative than the measured ones. This layer's mean shift is negative from the blank and positive from the stack with no layer, so the calculation doesn't show which way it moves a threshold.", "threshold_shift_of_all_cells_V": {"mean": -0.066, "standard_error": 0.079, "cells": 108, "mean_from_the_stack_with_no_layer": 0.228}, "r2SCAN": {"vacuum_step_hafnia_less_silica_eV": -1.978, "slab_gap_eV": 1.504, "highest_filled_state_shares": {"O": 0.96, "Si": 0.04, "Hf": 0.0, "Tc": 0.0, "Ga": 0.0}, "lowest_empty_state_shares": {"O": 0.49, "Si": 0.0, "Hf": 0.03, "Tc": 0.48, "Ga": 0.0}, "threshold_shift_V": 1.027, "largest_force_left_eV_per_angstrom": 0.105, "dopants": {"Ga": {"effective_coordination_number": 4.11, "oxygen_bond_angstrom": 1.863, "share_of_its_oxygens_on_Si": 0.25, "share_of_its_oxygens_on_Hf": 0.75}, "Tc": {"effective_coordination_number": 3.97, "oxygen_bond_angstrom": 1.721, "share_of_its_oxygens_on_Si": 0.06, "share_of_its_oxygens_on_Hf": 0.5}}, "Si_O_Si_bridges": 45, "oxygens_on_one_Si": 6, "O_O_bonds": 0}, "structure_from_the_learned_potentials": {"cell_angstrom": [10.5, 10.5, 30.0], "elements": "O O O O Si O O Si O O O Si O O Si O O Si O O O O O O O O O O Si O Si O Si O O Si O Si O O O O Si O Si O O Si O O Si Si Si O O Si O O O O O Si Si O Si Si O Si Si Si O O O O O O O O O O Hf Hf Hf Hf Hf O Hf O O Hf Hf O O O O O O O O Hf O O O Hf Hf O Hf O O Hf Hf O Hf O O Hf O O O O O O Hf O O Hf Hf Hf O O Hf Hf Hf O Hf O O O O O O O O O O O O Tc O O O O O O O O O O Ga O Ga Tc O O O Tc O O O Ga Tc Ga", "tags": "0100001010110000100011001011011001110111011010101010100011111110001101102121212122212111221212222211221212211112222121111221121121112222111112211111111111111111111111111111", "positions_angstrom": [[1.927, 1.31, 7.494], [6.948, 9.045, 11.419], [3.949, 4.829, 5.723], [0.362, 1.265, 5.374], [1.901, 1.433, 5.862], [4.692, 8.739, 5.239], [6.005, 6.561, 11.859], [2.369, 4.428, 5.853], [1.033, 1.283, 11.85], [0.579, 6.617, 7.297], [10.243, 4.92, 14.298], [7.942, 2.461, 12.565], [9.398, 4.539, 7.074], [5.057, 4.369, 7.924], [8.849, 8.543, 5.919], [2.846, 0.21, 5.347], [10.208, 6.388, 11.815], [0.757, 1.27, 8.611], [10.086, 7.746, 5.198], [2.122, 8.178, 5.718], [8.988, 9.9, 12.682], [9.375, 2.544, 13.301], [7.41, 8.107, 5.286], [7.438, 3.297, 8.3], [5.332, 2.656, 9.838], [5.612, 6.641, 6.533], [5.273, 7.928, 9.481], [2.857, 10.43, 10.635], [5.364, 5.053, 6.493], [0.824, 3.796, 12.144], [4.492, 2.719, 11.218], [6.166, 9.104, 7.357], [8.04, 3.655, 6.822], [2.944, 2.951, 10.926], [0.03, 5.247, 9.411], [9.121, 8.383, 9.096], [9.86, 1.13, 7.806], [1.34, 10.342, 11.118], [4.753, 1.231, 11.859], [0.776, 2.591, 9.583], [2.357, 2.89, 5.3], [8.671, 9.775, 9.818], [6.276, 4.957, 11.587], [6.804, 4.389, 6.012], [1.372, 2.682, 11.101], [1.598, 4.3, 7.309], [4.558, 8.936, 11.721], [5.981, 8.136, 6.05], [7.826, 1.289, 11.427], [1.528, 5.65, 5.098], [4.391, 10.384, 10.996], [9.491, 1.085, 6.219], [6.089, 3.792, 9.006], [8.904, 10.156, 5.767], [3.611, 9.394, 7.545], [0.962, 7.053, 5.78], [4.992, 4.037, 12.048], [0.14, 7.94, 9.599], [8.48, 7.029, 9.835], [0.696, 10.498, 9.616], [6.484, 4.985, 9.999], [8.147, 10.13, 11.347], [5.753, 8.009, 11.073], [8.875, 8.168, 7.493], [4.966, 9.235, 8.436], [0.256, 5.11, 7.812], [9.634, 2.424, 20.428], [0.16, 3.492, 13.607], [3.306, 9.262, 5.946], [10.026, 6.557, 10.263], [5.112, 10.441, 9.515], [8.444, 2.309, 5.999], [2.428, 6.545, 24.84], [2.485, 0.118, 21.278], [2.424, 1.296, 24.842], [1.437, 6.073, 16.113], [5.925, 8.985, 24.898], [9.404, 0.03, 21.319], [4.172, 1.335, 22.888], [4.714, 9.994, 16.324], [9.426, 5.174, 23.368], [4.176, 2.589, 24.472], [0.677, 7.837, 24.47], [7.626, 6.898, 20.812], [7.674, 7.838, 24.47], [1.005, 7.097, 18.432], [0.754, 6.654, 20.587], [9.294, 5.432, 21.241], [7.675, 1.338, 22.887], [0.676, 2.587, 24.471], [0.659, 1.05, 20.726], [2.426, 8.986, 24.902], [8.72, 1.282, 16.179], [0.677, 4.059, 23.082], [0.672, 1.337, 22.886], [2.426, 3.737, 24.9], [9.424, 6.542, 24.84], [7.673, 6.588, 22.885], [3.58, 8.331, 18.181], [0.074, 0.476, 16.91], [5.924, 6.544, 24.84], [9.426, 3.733, 24.893], [0.357, 0.024, 19.043], [2.428, 10.424, 23.373], [2.752, 6.367, 17.686], [5.925, 1.296, 24.842], [5.925, 5.174, 23.369], [7.186, 3.084, 20.063], [4.324, 0.441, 18.911], [9.251, 4.157, 19.561], [4.016, 1.365, 20.784], [7.675, 9.311, 23.082], [5.926, 10.424, 23.372], [9.426, 8.982, 24.893], [5.926, 3.736, 24.897], [7.759, 1.213, 20.668], [4.173, 6.586, 22.883], [9.734, 9.007, 17.338], [5.946, 7.944, 20.644], [9.401, 7.853, 20.229], [2.369, 7.817, 20.714], [4.175, 4.059, 23.083], [4.175, 7.836, 24.47], [4.588, 8.054, 14.051], [2.458, 4.352, 17.837], [7.676, 2.589, 24.471], [5.854, 4.452, 19.47], [0.891, 4.0, 16.489], [4.176, 9.309, 23.083], [6.946, 9.995, 15.18], [10.207, 7.164, 16.655], [4.162, 7.004, 20.85], [9.427, 10.424, 23.37], [0.679, 9.31, 23.084], [2.426, 5.174, 23.37], [7.675, 4.06, 23.081], [5.865, 0.579, 21.211], [4.183, 5.893, 19.145], [5.899, 5.436, 21.228], [7.677, 5.637, 19.24], [4.356, 3.219, 19.946], [9.426, 1.292, 24.843], [0.675, 6.585, 22.886], [7.912, 0.016, 19.134], [0.361, 10.493, 15.08], [6.946, 1.946, 13.806], [2.102, 2.368, 20.316], [7.735, 4.886, 16.788], [9.801, 5.133, 17.302], [0.648, 4.803, 19.676], [8.15, 6.622, 16.515], [7.672, 4.243, 15.25], [6.062, 4.894, 17.358], [1.075, 9.206, 12.218], [4.026, 6.284, 15.965], [2.458, 8.528, 15.636], [7.508, 3.992, 12.16], [2.207, 0.238, 17.153], [9.353, 9.406, 19.205], [10.305, 7.778, 14.615], [0.33, 6.439, 13.462], [7.183, 1.127, 15.406], [2.548, 5.332, 21.211], [6.037, 1.743, 16.468], [0.332, 2.4, 17.451], [3.674, 9.976, 17.617], [8.202, 3.48, 17.768], [2.265, 6.602, 13.494], [1.143, 2.962, 14.786], [2.484, 4.052, 19.782], [3.276, 7.324, 14.748], [10.445, 9.474, 13.66]]}, "structure_after_r2SCAN": {"cell_angstrom": [10.5, 10.5, 30.0], "elements": "O O O O Si O O Si O O O Si O O Si O O Si O O O O O O O O O O Si O Si O Si O O Si O Si O O O O Si O Si O O Si O O Si Si Si O O Si O O O O O Si Si O Si Si O Si Si Si O O O O O O O O O O Hf Hf Hf Hf Hf O Hf O O Hf Hf O O O O O O O O Hf O O O Hf Hf O Hf O O Hf Hf O Hf O O Hf O O O O O O Hf O O Hf Hf Hf O O Hf Hf Hf O Hf O O O O O O O O O O O O Tc O O O O O O O O O O Ga O Ga Tc O O O Tc O O O Ga Tc Ga", "tags": "0100001010110000100011001011011001110111011010101010100011111110001101102121212122212111221212222211221212211112222121111221121121112222111112211111111111111111111111111111", "positions_angstrom": [[1.927, 1.31, 7.494], [7.031, 9.004, 11.322], [3.949, 4.829, 5.723], [0.362, 1.265, 5.374], [1.901, 1.433, 5.862], [4.692, 8.739, 5.239], [6.04, 6.59, 11.832], [2.369, 4.428, 5.853], [1.214, 1.293, 11.836], [0.579, 6.617, 7.297], [9.94, 4.764, 14.23], [7.877, 2.479, 12.337], [9.398, 4.539, 7.074], [5.057, 4.369, 7.924], [8.849, 8.543, 5.919], [2.846, 0.21, 5.347], [9.926, 6.296, 11.788], [0.757, 1.27, 8.611], [10.086, 7.746, 5.198], [2.122, 8.178, 5.718], [8.984, 10.109, 12.462], [9.274, 2.418, 13.13], [7.41, 8.107, 5.286], [7.438, 3.297, 8.3], [5.34, 2.671, 9.84], [5.612, 6.641, 6.533], [5.219, 7.944, 9.496], [2.853, 10.227, 10.582], [5.364, 5.053, 6.493], [0.739, 3.775, 12.098], [4.468, 2.775, 11.191], [6.166, 9.104, 7.357], [8.04, 3.655, 6.822], [2.939, 3.11, 10.886], [-0.006, 5.24, 9.406], [9.072, 8.374, 9.072], [9.86, 1.13, 7.806], [1.352, 10.321, 11.113], [4.609, 1.271, 11.821], [0.778, 2.593, 9.573], [2.357, 2.89, 5.3], [8.615, 9.818, 9.647], [6.284, 5.0, 11.531], [6.804, 4.389, 6.012], [1.399, 2.709, 11.068], [1.598, 4.3, 7.309], [4.677, 9.02, 11.783], [5.981, 8.136, 6.05], [7.698, 1.338, 11.188], [1.528, 5.65, 5.098], [4.372, 10.391, 10.97], [9.491, 1.085, 6.219], [6.089, 3.798, 8.99], [8.904, 10.156, 5.767], [3.611, 9.394, 7.545], [0.962, 7.053, 5.78], [5.032, 4.058, 12.04], [0.055, 7.925, 9.66], [8.388, 7.014, 9.744], [0.668, 10.523, 9.642], [6.43, 5.032, 9.944], [8.099, 10.199, 11.154], [5.774, 8.033, 11.06], [8.875, 8.168, 7.493], [4.966, 9.235, 8.436], [0.256, 5.11, 7.812], [8.993, 2.472, 20.176], [0.014, 3.392, 13.495], [3.306, 9.262, 5.946], [9.9, 6.519, 10.233], [5.123, 10.46, 9.506], [8.444, 2.309, 5.999], [1.778, 6.598, 24.591], [1.849, 0.178, 21.032], [1.774, 1.349, 24.594], [0.851, 6.218, 15.966], [5.275, 9.038, 24.649], [8.763, 0.078, 21.063], [3.523, 1.388, 22.639], [4.197, 10.05, 16.132], [8.776, 5.227, 23.119], [3.526, 2.642, 24.224], [0.027, 7.89, 24.221], [6.98, 6.93, 20.561], [7.024, 7.891, 24.221], [0.29, 7.165, 18.254], [0.084, 6.7, 20.343], [8.63, 5.474, 20.989], [7.025, 1.391, 22.639], [0.026, 2.64, 24.222], [0.018, 1.11, 20.496], [1.776, 9.039, 24.653], [8.049, 1.17, 16.0], [0.027, 4.112, 22.833], [0.022, 1.39, 22.637], [1.776, 3.79, 24.651], [8.774, 6.595, 24.591], [7.023, 6.641, 22.636], [2.715, 8.516, 17.854], [-0.54, 0.543, 16.741], [5.274, 6.597, 24.591], [8.776, 3.786, 24.644], [-0.228, 0.056, 18.812], [1.778, 10.477, 23.124], [2.091, 6.464, 17.558], [5.275, 1.348, 24.594], [5.276, 5.227, 23.12], [6.555, 3.15, 19.778], [3.75, 0.497, 18.691], [8.601, 4.191, 19.278], [3.378, 1.431, 20.549], [7.025, 9.364, 22.833], [5.276, 10.477, 23.124], [8.776, 9.035, 24.645], [5.276, 3.789, 24.648], [7.109, 1.289, 20.415], [3.524, 6.638, 22.634], [9.082, 9.075, 17.137], [5.318, 8.006, 20.417], [8.747, 7.914, 20.02], [1.748, 7.83, 20.411], [3.525, 4.112, 22.834], [3.525, 7.889, 24.221], [4.4, 7.555, 13.743], [1.838, 4.433, 17.66], [7.026, 2.642, 24.222], [5.209, 4.52, 19.185], [0.336, 4.065, 16.281], [3.526, 9.362, 22.835], [6.279, 10.038, 14.65], [9.56, 7.241, 16.481], [3.55, 7.053, 20.623], [8.777, 10.477, 23.122], [0.03, 9.363, 22.835], [1.776, 5.227, 23.121], [7.025, 4.113, 22.832], [5.224, 0.636, 20.97], [3.616, 6.007, 18.897], [5.265, 5.482, 20.973], [7.036, 5.693, 18.962], [3.72, 3.279, 19.697], [8.776, 1.345, 24.594], [0.025, 6.638, 22.637], [7.303, 0.106, 18.885], [-0.107, 10.476, 14.99], [6.762, 2.052, 13.512], [1.464, 2.417, 20.087], [7.13, 4.964, 16.54], [9.172, 5.194, 17.06], [0.002, 4.844, 19.461], [7.522, 6.716, 16.291], [7.122, 4.394, 14.974], [5.437, 4.917, 17.082], [1.015, 9.202, 12.213], [3.456, 6.469, 15.981], [2.2, 8.712, 14.912], [7.561, 4.043, 12.006], [1.683, 0.492, 16.84], [8.722, 9.474, 19.002], [9.863, 7.772, 14.443], [-0.015, 6.35, 13.45], [6.619, 1.123, 15.032], [1.931, 5.374, 20.97], [5.358, 1.8, 15.903], [-0.368, 2.502, 17.209], [3.073, 10.13, 17.346], [7.573, 3.521, 17.484], [1.91, 6.324, 13.403], [0.935, 2.913, 14.732], [1.834, 4.1, 19.569], [2.95, 7.258, 14.483], [10.26, 9.447, 13.531]]}, "run_times": ["melt and quench of 2 cells with the learned potential PET-MAD, 64 runs (172 atoms): 3,094 to 6,171 s each on 4 vCPUs (AMD EPYC, Intel Xeon).", "r²SCAN relaxation, 128 runs (172 atoms): 133 to 1,219 s each on 16 vCPUs (AMD EPYC, Intel Xeon).", "HSE06 single point, 4 runs (172 atoms): 680 to 1,584 s each on 16 vCPUs (AMD EPYC, Intel Xeon)."]}